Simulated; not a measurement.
{"series": "the step X–H → bare X + H in a nearby bond (X is the site's own atom), at the dangling bonds in a stack of Si₄O₅N₂ on Si(001)", "what_changes": "the site", "about": "These values are gathered from the members' own records, and the series may have further members that aren't given here. A pair of members is compared in the methods that have both. The methods disagree on it if two put it in opposite orders, each by more than any stated margin, and it's otherwise too close to tell if one is within that margin. Signs are counted likewise. A percentage is null where the mean size is within the margin. Agreement between methods doesn't show that they're right.", "quantities": [{"quantity": "the barrier from the start, in eV", "methods_and_checks": ["Plane-wave PAW DFT, with waves that fade out about a cutoff of 510 eV and end at 561, the one k-point (¼, ¼, ¼) and 0.01 eV of Gaussian smearing. A learned potential proposed each route, and r²SCAN and HSE06 each relaxed its ends and its elastic band, unless a member's note says otherwise. The other hybrids are single points on HSE06's path, and the other functionals on r²SCAN's. Each member has its own lowest route, so the partner atoms can differ, as well as what the series changes. A route has a start and an end. Each is this route's own local minimum, with the reactants or the products side by side, and their lowest form can lie well under it. Against 10 measured activation energies of H₂'s reaction with dangling bonds and of the H's loss, with zero-point terms, HSE06 was 0.35 eV off on average (16% of their size). That missed our marks, but beat predicting no change between like cases. The others' mean misses were: HISS 0.36 eV (17%), r²SCAN 0.39 eV (18%). At the Si and Ge of a channel, its barriers counted from H₂ in the gas were on average 0.33 eV too low (21%), and its energies to free an H atom 0.48 eV too high (18%). Some of the measured barriers count from H₂ dissolved in the oxide, which could move that first error by 0.1 eV (6%) either way. Those are all in Si, SiGe, SiC or SiO₂, and no other material's, passivant's or step's energy was checked."], "members": [{"member": "a dangling bond on Si, backed by three Si (a centre of the Pb family), at H119, 0.9 Å into the Si from interface 1, Si(001) under Si₄O₅N₂", "HSE06": 2.55, "HISS": 2.76, "r²SCAN": 2.44, "RPBE": 2.34}, {"member": "a dangling bond on Si, backed by three Si (a model of the Pb1 centre), at H122, 1.0 Å into the Si from interface 2, Si(001) under Si₄O₅N₂", "note": "In r²SCAN another route's end, with the products placed otherwise, lies 0.38 eV under this one's, so the barrier from there is that much higher.", "HSE06": 2.5, "HISS": 2.79, "r²SCAN": 2.42, "RPBE": 2.23}], "agreement": {"margin": 0.05, "all methods": {"on_each_member's_sign": {"agree": 2, "disagree": 0}, "on_each_pair's_order": {"agree": 0, "disagree": 0, "too_close_to_tell": 1}}, "HISS against HSE06": {"on_each_member's_sign": {"agree": 2, "disagree": 0}, "on_each_pair's_order": {"agree": 0, "disagree": 0, "too_close_to_tell": 1}, "mean_difference": 0.25, "mean_absolute_difference_as_percent_of_the_mean_size": 9.9, "mean_absolute_difference_in_changes_between_members_as_percent_of_their_mean_size": null}, "r²SCAN against HSE06": {"on_each_member's_sign": {"agree": 2, "disagree": 0}, "on_each_pair's_order": {"agree": 0, "disagree": 0, "too_close_to_tell": 1}, "mean_difference": -0.095, "mean_absolute_difference_as_percent_of_the_mean_size": 3.8, "mean_absolute_difference_in_changes_between_members_as_percent_of_their_mean_size": null}, "RPBE against HSE06": {"on_each_member's_sign": {"agree": 2, "disagree": 0}, "on_each_pair's_order": {"agree": 0, "disagree": 0, "too_close_to_tell": 1}, "mean_difference": -0.24, "mean_absolute_difference_as_percent_of_the_mean_size": 9.5, "mean_absolute_difference_in_changes_between_members_as_percent_of_their_mean_size": null}}}, {"quantity": "the reverse barrier, in eV", "methods_and_checks": ["Plane-wave PAW DFT, with waves that fade out about a cutoff of 510 eV and end at 561, the one k-point (¼, ¼, ¼) and 0.01 eV of Gaussian smearing. A learned potential proposed each route, and r²SCAN and HSE06 each relaxed its ends and its elastic band, unless a member's note says otherwise. The other hybrids are single points on HSE06's path, and the other functionals on r²SCAN's. Each member has its own lowest route, so the partner atoms can differ, as well as what the series changes. A route has a start and an end. Each is this route's own local minimum, with the reactants or the products side by side, and their lowest form can lie well under it. Against 10 measured activation energies of H₂'s reaction with dangling bonds and of the H's loss, with zero-point terms, HSE06 was 0.35 eV off on average (16% of their size). That missed our marks, but beat predicting no change between like cases. The others' mean misses were: HISS 0.36 eV (17%), r²SCAN 0.39 eV (18%). At the Si and Ge of a channel, its barriers counted from H₂ in the gas were on average 0.33 eV too low (21%), and its energies to free an H atom 0.48 eV too high (18%). Some of the measured barriers count from H₂ dissolved in the oxide, which could move that first error by 0.1 eV (6%) either way. Those are all in Si, SiGe, SiC or SiO₂, and no other material's, passivant's or step's energy was checked."], "members": [{"member": "a dangling bond on Si, backed by three Si (a centre of the Pb family), at H119, 0.9 Å into the Si from interface 1, Si(001) under Si₄O₅N₂", "HSE06": 0.55, "HISS": 0.61, "r²SCAN": 0.53, "RPBE": 0.47}, {"member": "a dangling bond on Si, backed by three Si (a model of the Pb1 centre), at H122, 1.0 Å into the Si from interface 2, Si(001) under Si₄O₅N₂", "note": "In r²SCAN another route's end, with the products placed otherwise, lies 0.38 eV under this one's, so the barrier from there is that much higher.", "HSE06": 0.36, "HISS": 0.46, "r²SCAN": 0.34, "RPBE": 0.24}], "agreement": {"margin": 0.05, "all methods": {"on_each_member's_sign": {"agree": 2, "disagree": 0}, "on_each_pair's_order": {"agree": 1, "disagree": 0}}, "HISS against HSE06": {"on_each_member's_sign": {"agree": 2, "disagree": 0}, "on_each_pair's_order": {"agree": 1, "disagree": 0}, "mean_difference": 0.08, "mean_absolute_difference_as_percent_of_the_mean_size": 17.6, "mean_absolute_difference_in_changes_between_members_as_percent_of_their_mean_size": 21.1}, "r²SCAN against HSE06": {"on_each_member's_sign": {"agree": 2, "disagree": 0}, "on_each_pair's_order": {"agree": 1, "disagree": 0}, "mean_difference": -0.02, "mean_absolute_difference_as_percent_of_the_mean_size": 4.4, "mean_absolute_difference_in_changes_between_members_as_percent_of_their_mean_size": 0.0}, "RPBE against HSE06": {"on_each_member's_sign": {"agree": 2, "disagree": 0}, "on_each_pair's_order": {"agree": 1, "disagree": 0}, "mean_difference": -0.1, "mean_absolute_difference_as_percent_of_the_mean_size": 22.0, "mean_absolute_difference_in_changes_between_members_as_percent_of_their_mean_size": 21.1}}}, {"quantity": "the reaction energy, in eV", "methods_and_checks": ["Plane-wave PAW DFT, with waves that fade out about a cutoff of 510 eV and end at 561, the one k-point (¼, ¼, ¼) and 0.01 eV of Gaussian smearing. A learned potential proposed each route, and r²SCAN and HSE06 each relaxed its ends and its elastic band, unless a member's note says otherwise. The other hybrids are single points on HSE06's path, and the other functionals on r²SCAN's. Each member has its own lowest route, so the partner atoms can differ, as well as what the series changes. A route has a start and an end. Each is this route's own local minimum, with the reactants or the products side by side, and their lowest form can lie well under it. Against 10 measured activation energies of H₂'s reaction with dangling bonds and of the H's loss, with zero-point terms, HSE06 was 0.35 eV off on average (16% of their size). That missed our marks, but beat predicting no change between like cases. The others' mean misses were: HISS 0.36 eV (17%), r²SCAN 0.39 eV (18%). At the Si and Ge of a channel, its barriers counted from H₂ in the gas were on average 0.33 eV too low (21%), and its energies to free an H atom 0.48 eV too high (18%). Some of the measured barriers count from H₂ dissolved in the oxide, which could move that first error by 0.1 eV (6%) either way. Those are all in Si, SiGe, SiC or SiO₂, and no other material's, passivant's or step's energy was checked."], "members": [{"member": "a dangling bond on Si, backed by three Si (a centre of the Pb family), at H119, 0.9 Å into the Si from interface 1, Si(001) under Si₄O₅N₂", "HSE06": 2.01, "HISS": 2.15, "r²SCAN": 1.91, "RPBE": 1.87}, {"member": "a dangling bond on Si, backed by three Si (a model of the Pb1 centre), at H122, 1.0 Å into the Si from interface 2, Si(001) under Si₄O₅N₂", "note": "In r²SCAN another route's end, with the products placed otherwise, lies 0.38 eV under this one's, so the barrier from there is that much higher.", "HSE06": 2.14, "HISS": 2.33, "r²SCAN": 2.08, "RPBE": 1.98}], "agreement": {"margin": 0.05, "all methods": {"on_each_member's_sign": {"agree": 2, "disagree": 0}, "on_each_pair's_order": {"agree": 1, "disagree": 0}}, "HISS against HSE06": {"on_each_member's_sign": {"agree": 2, "disagree": 0}, "on_each_pair's_order": {"agree": 1, "disagree": 0}, "mean_difference": 0.165, "mean_absolute_difference_as_percent_of_the_mean_size": 8.0, "mean_absolute_difference_in_changes_between_members_as_percent_of_their_mean_size": 38.5}, "r²SCAN against HSE06": {"on_each_member's_sign": {"agree": 2, "disagree": 0}, "on_each_pair's_order": {"agree": 1, "disagree": 0}, "mean_difference": -0.08, "mean_absolute_difference_as_percent_of_the_mean_size": 3.9, "mean_absolute_difference_in_changes_between_members_as_percent_of_their_mean_size": 30.8}, "RPBE against HSE06": {"on_each_member's_sign": {"agree": 2, "disagree": 0}, "on_each_pair's_order": {"agree": 1, "disagree": 0}, "mean_difference": -0.15, "mean_absolute_difference_as_percent_of_the_mean_size": 7.2, "mean_absolute_difference_in_changes_between_members_as_percent_of_their_mean_size": 15.4}}}, {"quantity": "the top's height over the separated reactants, with the site neutral, any molecule in the gas and any carrier at the band edge of Si, in eV", "methods_and_checks": ["Plane-wave PAW DFT, with waves that fade out about a cutoff of 510 eV and end at 561, the one k-point (¼, ¼, ¼) and 0.01 eV of Gaussian smearing. A learned potential proposed each route, and r²SCAN and HSE06 each relaxed its ends and its elastic band, unless a member's note says otherwise. The other hybrids are single points on HSE06's path, and the other functionals on r²SCAN's. Each member has its own lowest route, so the partner atoms can differ, as well as what the series changes. A route has a start and an end. Each is this route's own local minimum, with the reactants or the products side by side, and their lowest form can lie well under it. Against 10 measured activation energies of H₂'s reaction with dangling bonds and of the H's loss, with zero-point terms, HSE06 was 0.35 eV off on average (16% of their size). That missed our marks, but beat predicting no change between like cases. The others' mean misses were: HISS 0.36 eV (17%), r²SCAN 0.39 eV (18%). At the Si and Ge of a channel, its barriers counted from H₂ in the gas were on average 0.33 eV too low (21%), and its energies to free an H atom 0.48 eV too high (18%). Some of the measured barriers count from H₂ dissolved in the oxide, which could move that first error by 0.1 eV (6%) either way. Those are all in Si, SiGe, SiC or SiO₂, and no other material's, passivant's or step's energy was checked."], "members": [{"member": "a dangling bond on Si, backed by three Si (a centre of the Pb family), at H119, 0.9 Å into the Si from interface 1, Si(001) under Si₄O₅N₂", "HSE06": 2.55, "HISS": 2.76, "r²SCAN": 2.44, "RPBE": 2.34}, {"member": "a dangling bond on Si, backed by three Si (a model of the Pb1 centre), at H122, 1.0 Å into the Si from interface 2, Si(001) under Si₄O₅N₂", "note": "In r²SCAN another route's end, with the products placed otherwise, lies 0.38 eV under this one's, so the barrier from there is that much higher.", "HSE06": 2.5, "HISS": 2.79, "r²SCAN": 2.42, "RPBE": 2.22}], "agreement": {"margin": 0.05, "all methods": {"on_each_member's_sign": {"agree": 2, "disagree": 0}, "on_each_pair's_order": {"agree": 0, "disagree": 0, "too_close_to_tell": 1}}, "HISS against HSE06": {"on_each_member's_sign": {"agree": 2, "disagree": 0}, "on_each_pair's_order": {"agree": 0, "disagree": 0, "too_close_to_tell": 1}, "mean_difference": 0.25, "mean_absolute_difference_as_percent_of_the_mean_size": 9.9, "mean_absolute_difference_in_changes_between_members_as_percent_of_their_mean_size": null}, "r²SCAN against HSE06": {"on_each_member's_sign": {"agree": 2, "disagree": 0}, "on_each_pair's_order": {"agree": 0, "disagree": 0, "too_close_to_tell": 1}, "mean_difference": -0.095, "mean_absolute_difference_as_percent_of_the_mean_size": 3.8, "mean_absolute_difference_in_changes_between_members_as_percent_of_their_mean_size": null}, "RPBE against HSE06": {"on_each_member's_sign": {"agree": 2, "disagree": 0}, "on_each_pair's_order": {"agree": 0, "disagree": 0, "too_close_to_tell": 1}, "mean_difference": -0.245, "mean_absolute_difference_as_percent_of_the_mean_size": 9.7, "mean_absolute_difference_in_changes_between_members_as_percent_of_their_mean_size": null}}}]}